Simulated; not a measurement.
{"material": "RuGa", "space_group": "Pm-3m (221)", "method": "Plane-wave PAW DFT in our DFT code, on a perfect, fully ordered crystal, which may really be disordered, or stable only at another pressure or temperature. The main method, r²SCAN, relaxed it at 0 K within its space group, and searched its primitive cell for a lower electronic or magnetic state. Its Fermi surface is in r²SCAN, PBEsol, LAK (the meta-GGA of Lebeda, Aschebrock and Kümmel), HSE06 and r²SCAN with spin–orbit coupling, all from that structure and any moments, with no further search. Spin–orbit coupling is left out unless it's named. The interpolated bands were cut into sheets at a row of energies, for a thermal mean at 295 K, and Chambers's formula was summed over the electrons' semiclassical orbits on them, without magnetic breakdown. Except in any section on phonons, the scattering isn't calculated. Every state is assumed to have either the same mean free path λ or the same relaxation time, whose size then cancels from the weak-field Hall coefficient.", "definitions": "The Hall tensor R is that of E = (R B) × J, and is negative for electrons. Its mean is a third of its trace. The Hall density is 1/|eR|, from that mean, and counts the carriers only for a single round pocket. ρλ is the resistivity times an equal path, and its mean is that of the mean conductivity. The Hall mobility is the size of the mean R over the mean resistivity, so in an anisotropic metal it mixes directions. It's left out where the anisotropy is extreme, or puts it above the mobility for every choice of axes. The ballistic conductance is per area of the named plane. x lies along a, y in the plane of a and b, and z at right angles to both.", "tests": "Our tests, as shares of a Hall tensor's largest component (or of 0.5e-10 m³/C, if that is more), for assumed scattering: in the main method, finer meshes and sheets moved about 4,000 metals' tensors at 0 K by a median 0.3%, about one in 100 by over 10%, and the worst by 56%. Our own sum over the triangles stands in for the orbits where the usual sheets failed, where ρλ differs over tenfold between directions, or where the tensors at 0 and 295 K lie very far apart. In PBEsol, VASP with BoltzTraP2 repeated 131 cells of up to 8 atoms within a median 2.5% for equal paths and 5% for equal times, though a tenth were over about 20% off, and the worst 73%. The finer settings moved the mean transverse magnetoresistance at 100 T nm by a median 0.3% of itself and up to 20%, where it's over 0.001%. HSE06's k-mesh is twice as coarse as the others', and neither it nor the phonons' meshes were tested.", "lab_check": "Our Hall coefficients missed their lab check, which was fixed beforehand for equal paths. In 15 nonmagnetic compounds at room temperature, two of them silicides and none an aluminide, the main method's differed from the measured ones by a median 59%, with one sign wrong, and 5 of 14 elements' signs were wrong too. For equal times the compounds' differed by 57%, with no sign wrong. With the phonons' own scattering they differed by 39%, with no sign wrong, in the 14 that gave a value. Most of the measurements are of films or were read off figures, and three doubtful ones were left out. Other studies of three of our worst misses, which we looked for only afterwards, differ from those used by up to tenfold and lie nearer to ours, so these figures may overstate our errors up to twofold.", "series": ["Crystals in Pm-3m with 1 Ga and 1 X in the primitive cell: Hall coefficients", "Crystals in Pm-3m with 1 Ru and 1 X in the primitive cell: Hall coefficients"], "doubts": ["Some of these results are doubtful; see the notes after them."], "with_the_phonons'_scattering": {"method": "The linearised Boltzmann equation was solved at 295 K, at each functional's own 0 K lattice and without spin–orbit coupling, with harmonic phonons and their couplings from density-functional perturbation theory. It leaves out thermal expansion, anharmonicity, defects and all other scattering. The mean free path is ρλ over the resistivity, averaged over three axes.", "by_method": {"r²SCAN": {"Hall_coefficient_1e-10_m3_C": 1.5, "resistivity_uohm_cm": 10.3, "mean_free_path_nm": 5.67, "Hall_mobility_cm2_V_s": 15.0, "cell_lengths_A": [2.999, 2.999, 2.999]}, "PBEsol": {"Hall_coefficient_1e-10_m3_C": 1.49, "resistivity_uohm_cm": 10.8, "mean_free_path_nm": 5.27, "Hall_mobility_cm2_V_s": 14.0, "cell_lengths_A": [2.99, 2.99, 2.99]}, "RPBE": {"Hall_coefficient_1e-10_m3_C": 1.56, "resistivity_uohm_cm": 13.2, "mean_free_path_nm": 4.47, "Hall_mobility_cm2_V_s": 12.0, "cell_lengths_A": [3.048, 3.048, 3.048]}}, "the_resistivity's_lab_check": "This method missed its lab check. At room temperature the main method differed from the measured phonon-limited resistivities of 10 compounds by a factor of 1.6 on average (7 too low). Studies of one compound can differ by 70%. It differed from 16 less certain values, most of which include defects' resistance, by a factor of 1.9 on average (15 too low)."}, "Hall_coefficient_at_295_K_for_assumed_scattering_1e-10_m3_C": {"r²SCAN": {"equal_mean_free_paths": 1.45, "equal_relaxation_times": 1.38}, "PBEsol": {"equal_mean_free_paths": 1.33, "equal_relaxation_times": 1.26}, "LAK": {"equal_mean_free_paths": 1.51, "equal_relaxation_times": 1.4}, "HSE06": {"equal_mean_free_paths": 1.74, "equal_relaxation_times": 1.45}, "r²SCAN with spin–orbit coupling": {"equal_mean_free_paths": 1.44, "equal_relaxation_times": 1.44}}, "its_mean_for_equal_paths": {"sign": "All 5 methods with a value have it positive, though they share that assumption.", "range_across_methods_1e-10_m3_C": 0.41, "as_percent_of_their_mean_size": 27.0}, "from_that_mean": {"r²SCAN": {"sign": "as of holes", "Hall_density_1e22_per_cm3": 4.32, "Hall_density_per_atom": 0.582, "Hall_mobility_for_each_nm_of_path_cm2_V_s": 2.48}, "PBEsol": {"sign": "as of holes", "Hall_density_1e22_per_cm3": 4.69, "Hall_density_per_atom": 0.632, "Hall_mobility_for_each_nm_of_path_cm2_V_s": 2.33}, "LAK": {"sign": "as of holes", "Hall_density_1e22_per_cm3": 4.14, "Hall_density_per_atom": 0.558, "Hall_mobility_for_each_nm_of_path_cm2_V_s": 2.57}, "HSE06": {"sign": "as of holes", "Hall_density_1e22_per_cm3": 3.59, "Hall_density_per_atom": 0.484, "Hall_mobility_for_each_nm_of_path_cm2_V_s": 2.8}, "r²SCAN with spin–orbit coupling": {"sign": "as of holes", "Hall_density_1e22_per_cm3": 4.33, "Hall_density_per_atom": 0.584, "Hall_mobility_for_each_nm_of_path_cm2_V_s": 2.43}}, "by_band_in_r²SCAN_for_equal_paths": {"about": "The bands near the Fermi level, upwards in energy, but for those with next to no part. Two that a screw axis sticks together on a face of the zone count as one.", "bands": [{"percent_of_the_conductivity": 10.0, "part_of_the_mean_Hall_coefficient_1e-10_m3_C": 0.224}, {"percent_of_the_conductivity": 26.7, "part_of_the_mean_Hall_coefficient_1e-10_m3_C": 0.442}, {"percent_of_the_conductivity": 63.3, "part_of_the_mean_Hall_coefficient_1e-10_m3_C": 0.78}]}, "magnetoresistance": {"about": "The rise of the resistivity in a field, in % and to no finer than 0.001, for equal paths. It depends only on the field times the path. A mean is over fields and currents along x, y and z. These values have no lab check.", "transverse_mean": {"r²SCAN": {"100 T nm": 0.34, "1000 T nm": 12.0}, "PBEsol": {"100 T nm": 0.32, "1000 T nm": 13.0}, "LAK": {"100 T nm": 0.35, "1000 T nm": 12.0}, "HSE06": {"100 T nm": 0.42, "1000 T nm": 12.0}, "r²SCAN with spin–orbit coupling": {"100 T nm": 0.25, "1000 T nm": 12.0}}, "longitudinal_mean": {"r²SCAN": {"100 T nm": 0.11, "1000 T nm": 2.1}, "PBEsol": {"100 T nm": 0.1, "1000 T nm": 2.1}, "LAK": {"100 T nm": 0.12, "1000 T nm": 2.1}, "HSE06": {"100 T nm": 0.1, "1000 T nm": 2.0}, "r²SCAN with spin–orbit coupling": {"100 T nm": 0.043, "1000 T nm": 1.5}}}, "Fermi_surface": {"r²SCAN": {"rho_lambda_1e-16_ohm_m2": 5.83, "mean_speed_1e5_m_s": 6.88, "ballistic_conductance_1e15_S_m2": {"(001)": 1.23, "(110)": 1.3, "(111)": 1.31}}, "PBEsol": {"rho_lambda_1e-16_ohm_m2": 5.72, "mean_speed_1e5_m_s": 6.57, "ballistic_conductance_1e15_S_m2": {"(001)": 1.26, "(110)": 1.32, "(111)": 1.33}}, "LAK": {"rho_lambda_1e-16_ohm_m2": 5.87, "mean_speed_1e5_m_s": 6.95, "ballistic_conductance_1e15_S_m2": {"(001)": 1.22, "(110)": 1.29, "(111)": 1.3}}, "HSE06": {"rho_lambda_1e-16_ohm_m2": 6.19, "mean_speed_1e5_m_s": 8.43, "ballistic_conductance_1e15_S_m2": {"(001)": 1.15, "(110)": 1.22, "(111)": 1.25}}, "r²SCAN with spin–orbit coupling": {"rho_lambda_1e-16_ohm_m2": 5.92, "mean_speed_1e5_m_s": 6.8, "ballistic_conductance_1e15_S_m2": {"(001)": 1.22, "(110)": 1.27, "(111)": 1.28}}}, "at_0_K": {"Hall_coefficient_1e-10_m3_C": {"r²SCAN": {"equal_mean_free_paths": 1.44, "equal_relaxation_times": 1.38}}, "largest_change_of_a_component_with_finer_meshes_and_sheets_in_r²SCAN": {"equal_mean_free_paths": {"1e-10_m3_C": 0.001, "percent_of_the_largest_component": 0.1}, "equal_relaxation_times": {"1e-10_m3_C": 0.001, "percent_of_the_largest_component": 0.1}}}, "copper_calculated_likewise": {"Hall_coefficient_at_295_K_1e-10_m3_C": {"with_the_phonons'_scattering": {"r²SCAN": -0.399, "PBEsol": -0.389, "RPBE": -0.477}, "equal_mean_free_paths": {"r²SCAN": -0.357, "PBEsol": -0.358, "LAK": -0.35, "HSE06": -0.375}, "equal_relaxation_times": {"r²SCAN": -0.452, "PBEsol": -0.453, "LAK": -0.444, "HSE06": -0.472}}, "transverse_magnetoresistance_at_100_T_nm_percent": {"r²SCAN": 0.027, "PBEsol": 0.027, "LAK": 0.027, "HSE06": 0.028}}, "structure_in_r²SCAN": {"conventional_cell": {"lengths_A": [2.9985, 2.9985, 2.9985], "angles_deg": [90.0, 90.0, 90.0]}, "primitive_vectors_A": [[2.9985, 0.0, 0.0], [0.0, 2.9985, 0.0], [0.0, 0.0, 2.9985]], "fractional_sites": [["Ru", 0.0, 0.0, 0.0], ["Ga", 0.5, 0.5, 0.5]]}, "notes_on_the_results": {"doubts": ["In HSE06 the program warned of a possible lower state, with a gap or unpaired spins, though true metals can get that warning too. None was searched for."]}, "run_times": ["r²SCAN relaxation of the crystal, with a search for lower electronic states, in our DFT code (2 atoms): 27 s on 32 vCPUs (Intel Xeon).", "r²SCAN Fermi sheets at 295 K, with their orbits in a magnetic field, in our DFT code (2 atoms): 104 s on 16 vCPUs (AMD EPYC).", "r²SCAN Fermi sheets at 0 K, with their orbits in a magnetic field, in our DFT code, 2 runs (2 atoms): 21 to 40 s each on 16 vCPUs (Intel Xeon).", "PBEsol Fermi sheets at 295 K, with their orbits in a magnetic field, in our DFT code (2 atoms): 69 s on 16 vCPUs (Intel Xeon).", "LAK Fermi sheets at 295 K, with their orbits in a magnetic field, in our DFT code (2 atoms): 67 s on 16 vCPUs (Intel Xeon).", "HSE06 Fermi sheets at 295 K, with their orbits in a magnetic field, in our DFT code (2 atoms): 93 s on 16 vCPUs (Intel Xeon).", "r²SCAN with spin–orbit coupling Fermi sheets at 295 K, with their orbits in a magnetic field, in our DFT code (2 atoms): 78 s on 16 vCPUs (Intel Xeon).", "r²SCAN phonons and their Hall coefficient, in our DFT code (2 atoms): 210 s on 32 vCPUs (AMD EPYC).", "PBEsol relaxation of the crystal, with a search for lower electronic states, in our DFT code (2 atoms): 21 s on 32 vCPUs (Intel Xeon).", "PBEsol phonons and their Hall coefficient, in our DFT code (2 atoms): 116 s on 32 vCPUs (AMD EPYC).", "RPBE relaxation of the crystal, with a search for lower electronic states, in our DFT code (2 atoms): 24 s on 32 vCPUs (Intel Xeon).", "RPBE phonons and their Hall coefficient, in our DFT code (2 atoms): 90 s on 32 vCPUs (AMD EPYC)."]}